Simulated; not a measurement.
{"title": "Cu dissolved in RuTi", "series": ["Cu in intermetallic compounds, on a host atom's site", "Guests in RuTi, on the Ru site", "Guests in RuTi, on the Ti site"], "method": "Plane-wave PAW DFT in our DFT code, in a neutral periodic cell of the ideal crystal, of fixed size, at 0 K, with no zero-point energy or spin–orbit coupling. The learned potential PET-OMat-S 1.0 proposed starting structures, and gives none of the values. r²SCAN relaxed them with quicker settings: a 2×2×2 k-mesh, a smearing of 0.2 eV, coarser grids, larger cores for a host's late metals, and plane waves that fade out around 390 eV. r²SCAN's energies are single points at those structures, on a 5×5×5 mesh (interpolated from a coarser one) with that cutoff at 450 eV and a search for lower electronic and magnetic states, and are extrapolated from a smearing of 0.1 eV to none. PBEsol, RPBE and optB86b-vdW gave single points on the coarse mesh, with spin only where r²SCAN has moments and with those structures stretched to each one's own lattice, and take r²SCAN's correction for the mesh.", "definitions": "A solution energy is that of putting one guest atom in the crystal, and is positive where that costs energy. The guest comes from face-centred cubic Cu. A removed host atom goes to a reservoir at either of two limits. Each is where the host meets that pure element (hexagonal close-packed Ru; hexagonal close-packed Ti) or, if that comes first, where the other element's vacancies cost nothing. Each method has its own limits, which are named as in r²SCAN. These are outer bounds, which ignore antisites, the host's other compounds and any that the guest would form. A relaxation volume is by how much the defect would swell a free crystal, from the cell's pressure. The strain energy is roughly what that swelling would take off the solution energy, and hasn't been taken off. A route's highest saddle includes the making of any vacancy, and so is its activation energy in equilibrium, along its easiest direction. Routes and sites that aren't listed aren't compared, and may be lower.", "known_errors": "These solution energies haven't been checked against measurements. In compounds, activation energies were on average 51% off the measured ones, and 9 of 10 were too high. That misses our mark for the values. In tests, a final mesh 1.6 times as dense moved 9 solution energies by 0.03 eV on average (0.9% of their size, and 0.06 eV at most). Cells of twice the size moved 15 solution energies by 0.05 eV on average (1.4% of their size, and 0.19 eV at most). VASP in our DFT code's place moved 9 solution energies by 0.01 eV on average (0.3% of their size, and 0.03 eV at most).", "doubts": ["Some of these results are doubtful; see the notes after them."], "host": {"name": "RuTi", "structure": "CsCl type", "space_group": "Pm-3m (221)", "r²SCAN lattice constants, Å": [3.066, 3.066, 3.066], "r²SCAN bulk modulus, GPa": 229, "supercell": "108 sites, at least 13.01 Å from their images", "formation energy, eV per atom": {"r²SCAN": -0.85, "PBEsol": -0.75, "RPBE": -0.74, "optB86b-vdW": -0.76}, "r²SCAN mean Bader charges, e": {"Ru": -1.45, "Ti": 1.45}, "r²SCAN chemical potentials, in eV from the pure elements'": {"Ru-rich": {"Ru": 0.0, "Ti": -1.7}, "Ti-rich": {"Ru": -1.7, "Ti": 0.0}}}, "sites": {"on the Ru site": {"solution energy, eV": {"against pure Ru": {"r²SCAN": 1.81, "PBEsol": 1.6, "RPBE": 1.56, "optB86b-vdW": 1.59}, "Ru-rich": {"r²SCAN": 1.81, "PBEsol": 1.6, "RPBE": 1.56, "optB86b-vdW": 1.59}, "Ti-rich": {"r²SCAN": 0.11, "PBEsol": 0.09, "RPBE": 0.08, "optB86b-vdW": 0.06}}, "agreement": "r²SCAN, PBEsol, RPBE and optB86b-vdW put its value against pure Ru from 1.56 to 1.81 eV, a spread of 14% of r²SCAN's value.", "in r²SCAN": {"guest's nearest atoms' distances, Å": {"Ti": [2.65, 2.65, 2.65, 2.65, 2.65, 2.66, 2.66, 2.66], "Ru": [3.05, 3.05, 3.06, 3.06, 3.06, 3.06]}, "guest's Bader charge, e": -0.79, "guest's Bader volume, Å³": 15.0, "guest's moment, μB": 0.0, "relaxation volume, Å³": -0.2, "those distances in the perfect crystal, Å": {"Ti": [2.66, 2.66, 2.66, 2.66, 2.66, 2.66, 2.66, 2.66], "Ru": [3.07, 3.07, 3.07, 3.07, 3.07, 3.07]}, "guest's distance from the site, Å": 0.0, "largest move of a host atom, Å": 0.01, "strain energy of the fixed cell, eV": 0.0, "atoms around the guest (x y z from it, Å)": "Ti -1.53 -1.53 1.53; Ti 1.53 -1.53 1.53; Ti -1.53 -1.53 -1.53; Ti 1.53 -1.53 -1.53; Ti -1.53 1.54 1.53; Ti -1.53 1.54 -1.53; Ti 1.53 1.54 1.53; Ti 1.53 1.54 -1.53; Ru 0.00 0.00 3.05; Ru 0.00 -3.05 0.00; Ru 0.00 0.00 -3.06; Ru -3.06 0.00 0.00; Ru 3.06 0.00 0.00; Ru 0.00 3.06 0.00"}}, "on the Ti site": {"solution energy, eV": {"against pure Ti": {"r²SCAN": 2.01, "PBEsol": 1.78, "RPBE": 1.72, "optB86b-vdW": 1.66}, "Ru-rich": {"r²SCAN": 0.31, "PBEsol": 0.27, "RPBE": 0.24, "optB86b-vdW": 0.13}, "Ti-rich": {"r²SCAN": 2.01, "PBEsol": 1.78, "RPBE": 1.72, "optB86b-vdW": 1.66}}, "agreement": "r²SCAN, PBEsol, RPBE and optB86b-vdW put its value against pure Ti from 1.66 to 2.01 eV, a spread of 17% of r²SCAN's value.", "in r²SCAN": {"guest's nearest atoms' distances, Å": {"Ru": [2.7, 2.7, 2.7, 2.7, 2.7, 2.7, 2.7, 2.7], "Ti": [2.96, 2.96, 2.97, 2.97, 2.97, 2.97]}, "guest's Bader charge, e": -0.13, "guest's Bader volume, Å³": 12.2, "guest's moment, μB": 0.0, "relaxation volume, Å³": -3.3, "those distances in the perfect crystal, Å": {"Ru": [2.66, 2.66, 2.66, 2.66, 2.66, 2.66, 2.66, 2.66], "Ti": [3.07, 3.07, 3.07, 3.07, 3.07, 3.07]}, "guest's distance from the site, Å": 0.0, "largest move of a host atom, Å": 0.1, "strain energy of the fixed cell, eV": 0.01, "atoms around the guest (x y z from it, Å)": "Ru -1.56 -1.56 -1.56; Ru -1.56 -1.56 1.56; Ru -1.56 1.56 1.56; Ru 1.56 -1.56 1.56; Ru 1.56 -1.56 -1.56; Ru -1.56 1.56 -1.56; Ru 1.56 1.56 -1.56; Ru 1.56 1.56 1.56; Ti -2.96 0.00 0.00; Ti 0.00 -2.96 0.00; Ti 2.97 0.00 0.00; Ti 0.00 2.97 0.00; Ti 0.00 0.00 2.97; Ti 0.00 0.00 -2.97"}}}, "compared": {"Ru-rich": {"lowest of these sites": {"r²SCAN": "Ti site", "PBEsol": "Ti site", "RPBE": "Ti site", "optB86b-vdW": "Ti site"}, "each route's highest saddle over the guest on its lowest site, eV": {"by Ru vacancies": {"r²SCAN": 8.4, "PBEsol": 7.96, "RPBE": 7.53, "optB86b-vdW": 7.96}, "by Ti vacancies": {"r²SCAN": 5.16, "PBEsol": 5.32, "RPBE": 4.74, "optB86b-vdW": 5.01}}, "lowest of these routes": {"r²SCAN": "by Ti vacancies", "PBEsol": "by Ti vacancies", "RPBE": "by Ti vacancies", "optB86b-vdW": "by Ti vacancies"}}, "Ti-rich": {"lowest of these sites": {"r²SCAN": "Ru site", "PBEsol": "Ru site", "RPBE": "Ru site", "optB86b-vdW": "Ru site"}, "each route's highest saddle over the guest on its lowest site, eV": {"by Ru vacancies": {"r²SCAN": 5.21, "PBEsol": 5.13, "RPBE": 4.72, "optB86b-vdW": 4.97}, "by Ti vacancies": {"r²SCAN": 8.76, "PBEsol": 8.52, "RPBE": 7.86, "optB86b-vdW": 8.13}}, "lowest of these routes": {"r²SCAN": "by Ru vacancies", "PBEsol": "by Ru vacancies", "RPBE": "by Ru vacancies", "optB86b-vdW": "by Ru vacancies"}}}, "notes_on_the_results": {"doubts": ["In r²SCAN the guest and a vacancy on the Ti sites still repel by 0.33 eV when 5.31 Å apart. If that comes from the cell's size, that site's solution, binding and activation energies are off by up to as much.", "The route by Ru vacancies has doubts, which its own record lists.", "The route by Ti vacancies has doubts, which its own record lists."]}, "run_times": ["r²SCAN relaxation of the perfect supercell, in our DFT code (108 atoms): 68 s on 16 vCPUs (AMD EPYC).", "r²SCAN single points at the full cutoff, on the fine mesh with a search for lower electronic states, and on the coarse mesh, in our DFT code, 3 runs (108 atoms): 961 to 1,770 s each on 16 vCPUs (AMD EPYC).", "single points in PBEsol, RPBE, optB86b-vdW, in our DFT code, 3 runs (108 atoms): 217 to 393 s each on 8 vCPUs (AMD EPYC).", "relaxations of a reference crystal or molecule in each functional, in our DFT code, 8 runs (1 to 2 atoms): 6 to 13 s each on 8 vCPUs (AMD EPYC).", "a search for single sites' forms with the learned potential PET-OMat-S 1.0, which only proposes structures, 2 runs (108 atoms): 53 to 79 s each on 4 vCPUs (AMD EPYC).", "r²SCAN relaxations of one site, in our DFT code, 2 runs (108 atoms): 109 to 124 s each on 8 vCPUs (AMD EPYC, Intel Xeon)."]}